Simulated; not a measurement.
{"formula": "RbEuIrH6", "space_group": "F-43m", "property": "orbital make-up of the electronic states", "method": {"name": "r²SCAN, with Löwdin's projections of the states", "program": "our DFT code", "known_error": "In our tests on 61 crystals, our DFT code and VASP agreed within 0.05 eV on a centre and 1 point on a share nine times in ten, but another choice of orbitals often changes a share by 10 to 60% of itself, and typically moves a centre by 0.1 eV, or by 0.3 for an early metal's d and 0.7 for a metal's p."}, "notes": ["Our DFT code projects the states on free atoms' orbitals, made orthogonal by Löwdin's method, and our own script averages over energy, so counts and shares are approximate.", "A shell's centre is the mean energy of the middle 80% of its filled states, over all its element's atoms, and its marks are the means around their 10% and 90% points. Its count includes its share of the bonds, so a formally empty shell has one too.", "Energies are from the valence-band top, and states are counted down to −12 eV, or −17 for Rb 4p and Eu 5d. A shell may have gaps between its marks, so its centre is a mean and needn't be a level. Weight in a distant band can pull a mark far out, and the centre too.", "The shares of the highest filled and the lowest empty state are means over any states that are degenerate with them. Those within 0.3 eV can differ, since a flatter band nearby can outweigh that state.", "The rest of the states lies in shells that aren't named, such as most elements' outer s, or in no orbital, as between the atoms. Most metals' empty p shells aren't projected on, so their neighbours' counts and shares take in part of that weight.", "The d shell of Eu is wide enough to take in part of the neighbours' states, so its weight in the filled states can be too high.", "These states are calculated without spin–orbit coupling, which would split Eu 4f, Ir 5d and Rb 4p.", "The remaining notes are on the crystal's structure and ground state.", "r²SCAN can make the volume of a compound of divalent Eu 5% too small.", "r²SCAN puts europium's filled 4f states too high, so the real gap may be much wider than r²SCAN's.", "With spin–orbit coupling a gap in r²SCAN is usually too narrow, so it needn't be nearer the real one than the gap without.", "r²SCAN can choose the wrong magnetic order, or give one to a crystal that really has none."], "structure": {"cell": {"a": 7.87}, "sites": [["Rb", "4a", 0, 0, 0], ["Eu", "4b", 0.5, 0.5, 0.5], ["Ir", "4c", 0.25, 0.25, 0.25], ["H", "24g", 0.0368, 0.25, 0.25]], "relaxed_in": "r²SCAN", "starting_structure": "a calculated one, made by putting other elements into a structure from the Materials Project or the Crystallography Open Database and relaxing it with the learned potential PET-OMat"}, "values": {"filled_shells": {"Rb 4p": {"electrons_per_atom": 6.0, "centre_eV": -11.71, "lower_mark_eV": -11.8, "upper_mark_eV": -10.8}, "Eu 5d": {"electrons_per_atom": 1.1, "centre_eV": -4.59, "lower_mark_eV": -8.7, "upper_mark_eV": -3.0}, "Eu 4f": {"electrons_per_atom": 7.0, "centre_eV": -0.04, "lower_mark_eV": -0.1, "upper_mark_eV": 0.0}, "Ir 5d": {"electrons_per_atom": 8.0, "centre_eV": -3.74, "lower_mark_eV": -6.6, "upper_mark_eV": -2.7}, "H 1s": {"electrons_per_atom": 1.2, "centre_eV": -4.86, "lower_mark_eV": -7.5, "upper_mark_eV": -3.5}}, "shares_within_0.3_eV_of_the_valence_band_top_percent": {"Eu 4f": 99}, "shares_within_0.3_eV_of_the_conduction_band_bottom_percent": {"Eu 5d": 45, "Ir 5d": 27, "H 1s": 17, "Eu 4f": 2, "the rest": 10}, "shares_of_the_highest_filled_state_percent": {"Eu 4f": 98, "H 1s": 1, "Ir 5d": 1}, "shares_of_the_lowest_empty_state_percent": {"Eu 5d": 40, "Ir 5d": 28, "H 1s": 19, "Eu 4f": 3, "the rest": 9}, "other_spins_edge_below_the_valence_band_top_eV": 2.69, "other_spins_edge_above_the_conduction_band_bottom_eV": 0.17, "top_and_bottom_have_opposite_spins": false}, "ground_state": {"method": "r²SCAN", "program": "our DFT code", "energy_above_hull_meV_per_atom": 10, "magnetic_order": "ferromagnetic"}, "notes_on_the_results": {"notes": ["The highest energy at which Rb 4p holds most of the states is −11.60 eV, and the next band begins 3.05 eV above that."]}, "run_times": {"this_property": ["Our DFT code, r²SCAN single point with density of states (9 atoms, 7×7×7 k-mesh, 12×12×12 k-mesh for the density of states, spin-polarised): 29 s on 16 vCPUs (Intel Xeon)."]}}